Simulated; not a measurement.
{"formula": "Ag4Br2Cl2F", "space_group": "C2/m", "property": "band gap", "method": {"name": "HSE06, without phonons or spin–orbit coupling", "program": "dft", "known_error": "In our tests HSE06 and r²SCAN disagreed on which magnets are half-metals, as on Co₂MnSi and Co₂FeSi, and we have no test of one spin's gap against measurement."}, "notes": ["HSE06 exaggerates a metal's splitting of the spins, and can make a half-metal of one that really has no such gap, or no moments.", "The calculation keeps the crystal's symmetry, so it could miss a gap that needs orbitals or charges to order, or atoms to pair.", "The remaining notes are on the crystal's structure and ground state.", "Without a U, r²SCAN+rVV10 can turn an insulating oxide or halide with moments into a metal.", "r²SCAN+rVV10 can give a metal moments that are too large, or that the real one lacks, and can choose the wrong order."], "caution": "The crystal's structure or ground state is in some doubt; see the notes after the results.", "values": {"band_gap_eV": 0.0, "gap_of_one_spin_eV": 3.05, "sizes_of_the_largest_moments_within_atomic_spheres_μB": {"Br": 0.16, "Ag": 0.13, "Cl": 0.1}}, "structure": {"cell": {"a": 12.686, "b": 3.88, "c": 9.179, "beta": 120.9}, "sites": [["Ag", "4i", 0.196, 0, 0.2949], ["Ag", "4i", 0.4116, 0, 0.0748], ["Br", "4i", 0.1942, 0, 0.7918], ["Cl", "4i", 0.4041, 0, 0.6289], ["F", "2a", 0, 0, 0]], "relaxed_in": "r²SCAN+rVV10", "starting_structure": "a calculated one from the Alexandria database"}, "ground_state": {"method": "r²SCAN+rVV10", "program": "dft", "energy_above_hull_meV_per_atom": 13, "band_gap_eV": 0.0, "magnetic_order": "ferromagnetic", "kind_of_order_is_decided_in_this_method": false}, "notes_on_the_results": {"notes": ["It is a half-metal in HSE06: the majority spin has a gap of 3.05 eV, with the Fermi level about 0.2 eV above the gap's lower edge.", "In r²SCAN+rVV10 it isn't a half-metal.", "The remaining notes are on the crystal's structure and ground state.", "The crystal's relaxation moved far from the starting structure.", "The magnetic order is undecided, since the lowest states are too close to rank with confidence."]}, "run_times": {"this_property": ["HSE06 single point with band energies (9 atoms, 108 k-points, bands at 14 k-points, spin-polarised): 2.0 min on 16 vCPUs (Intel Xeon).", "PBEsol+U single point (9 atoms, 24 k-points, spin-polarised): 7 s on 4 vCPUs (Intel Xeon).", "HSE06 single point (9 atoms, 108 k-points, spin-polarised): 1.9 min on 16 vCPUs (Intel Xeon).", "Together these used 63 vCPU-minutes."]}}